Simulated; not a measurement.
{"formula": "PbZrO3", "space_group": "Pbam", "property": "point defect", "of": {"defect": "Fe on Zr's site"}, "method": {"name": "HSE06 supercell at one k-point, with the atoms relaxed from where r²SCAN left them after a search in PBEsol, and corrected for its size, with r²SCAN's changes of energy in a larger supercell of 160 atoms", "program": "VASP 6.6.1, with our DFT code for the band gap and the permittivities, and pydefect 0.10.1 for the correction", "known_error": "Twelve levels of V to Ni in five semiconductors, none an oxide or halide, lay 0.2 eV too near the valence band on average and up to 0.75; those tests had no larger supercell and no relaxation in the hybrid."}, "notes": ["Charges from +4 to −4 were calculated, in a supercell of 80 atoms whose images lie 10.1 Å apart. There, at one mean-value k-point, away from Γ, VASP relaxed 121 defect structures with PBEsol, and then, with r²SCAN, the best at each charge that the defect held. A relaxation stops, often at its first step in the second functional, once it is predicted to gain under 4 meV more in the first or 8 meV in the second, and that gain is counted. One that runs out of steps may have up to 50 meV left. The size correction (after Kumagai and Oba) uses a static permittivity of 45 to 153 by axis.", "Only the nearest neighbours are listed, so longer bonds may be left out.", "In such a compound of Pb, HSE06's gap may be too wide as well as too narrow, and the levels' depths err with it.", "The remaining notes are on the crystal's structure and ground state.", "The gap in r²SCAN is typically 20 to 30% too narrow, by our tests.", "With spin–orbit coupling a gap in r²SCAN is usually too narrow, so it needn't be nearer the real one than the gap without."], "caution": "The crystal's structure or ground state is in some doubt; see the notes after the results.", "values": {"host_band_gap_eV": 3.89, "stable_charges": null, "transition_levels": [{"charges": "+4/+3", "above_valence_band_eV": null, "below_conduction_band_eV": null}, {"charges": "+3/-1", "above_valence_band_eV": null, "below_conduction_band_eV": null}, {"charges": "-1/-2", "above_valence_band_eV": 2.48, "below_conduction_band_eV": 1.41}, {"charges": "-2/-4", "above_valence_band_eV": null, "below_conduction_band_eV": null}], "capture_of_a_carrier": {"charge_before": -2, "captures": "hole", "zero_phonon_line_eV": 2.48, "relaxation_energy_eV": 1.02, "mean_phonon_energy_meV": 65, "huang_rhys_factor": 15.7, "classical_barrier_to_nonradiative_capture_eV": 0.52, "emission_peak_if_radiative_eV": 1.46, "emission_width_at_300_K_eV": 0.66}}, "structure": {"cell": {"a": 5.917, "b": 11.825, "c": 8.221}, "sites": [["Pb", "4g", 0.2027, 0.1302, 0], ["Pb", "4h", 0.1936, 0.1243, 0.5], ["Zr", "8i", 0.2397, 0.3762, 0.2504], ["O", "4e", 0, 0, 0.2964], ["O", "4f", 0, 0.5, 0.269], ["O", "4g", 0.1987, 0.9031, 0], ["O", "4h", 0.2233, 0.8444, 0.5], ["O", "8i", 0.0328, 0.2383, 0.2205]], "relaxed_in": "r²SCAN", "starting_structure": "a measured one from the Crystallography Open Database"}, "ground_state": {"method": "r²SCAN", "program": "our DFT code", "energy_above_hull_meV_per_atom": 34, "magnetic_order": "none"}, "notes_on_the_results": {"notes": ["VASP then relaxed the perfect cell and ten of the defect's structures in HSE06, on the same lattice. The perfect cell's atoms moved by up to 0.04 Å, which gained 0.05 eV, and the defect's structures were given the same moves beforehand. The valence-band top is the perfect cell's highest level, moved by r²SCAN's step from its k-point to the true top. The gap of 3.89 eV is HSE06's by our DFT code on r²SCAN's structure, plus the 0.03 eV by which relaxing widened it at the cell's k-point. These values leave out spin–orbit coupling, which narrows the ground state's gap by 0.29 eV.", "The study in r²SCAN has these doubts. At a charge of +3 the last two holes are bound hardly more deeply, if at all, than a pair that the perfect crystal holds by itself. So they may well be the host's, and that charge isn't counted. At a charge of −4 the last two electrons are bound hardly more deeply, if at all, than a pair that the perfect crystal holds by itself. So they may well be the host's, and that charge isn't counted. Whether a charge more positive than +1 is stable isn't known, since that turns on an energy that this method can't give. Whether a charge more negative than −2 is stable isn't known, since that turns on an energy that this method can't give. The hybrid started only from its structures, so a level beside a charge of +3 and −4 isn't settled here either.", "With r²SCAN, VASP also relaxed the states that are stable or nearly so in a larger supercell, of 160 atoms whose images lie 14.4 Å apart, and corrected them likewise. That changed their energies by +0.02 eV at +4, +0.12 eV at +3, +0.03 eV at +2, +0.07 eV at +1, +0.07 eV at 0, −0.02 eV at −1, −0.01 eV at −2, −0.06 eV at −3 and −0.09 eV at −4. HSE06 wasn't run in that cell, and its energies at those charges are given the same changes.", "As the Fermi level rises through the gap, the defect's charge seems to go from +4 to +3, then −1, then −2, then −4. (+4/+3) isn't settled, and came out 0.21 eV above the valence-band top and 3.68 eV below the conduction-band bottom. (+3/−1) isn't settled, and came out 0.26 eV above the valence-band top and 3.63 eV below the conduction-band bottom. It takes more than one electron at once (negative U), and there the charge +2 lies 0.48 eV higher, +1 lies 0.40 eV higher and 0 lies 0.10 eV higher. (−1/−2) lies 2.48 eV above the valence-band top and 1.41 eV below the conduction-band bottom. (−2/−4) isn't settled, and came out 3.81 eV above the valence-band top and 0.08 eV below the conduction-band bottom. It takes more than one electron at once (negative U), and there the charge −3 lies 0.44 eV higher.", "At a charge of −2, with four unpaired electrons and 94% of the atoms' spin on one Fe, it has 6 O at 2.02 to 2.27 Å, where Zr had 6 O at 2.04 to 2.22 Å. At a charge of −1, with five unpaired electrons and 87% of the atoms' spin on one Fe, it has 6 O at 1.94 to 2.32 Å, where Zr had 6 O at 2.04 to 2.22 Å. At a charge of −4, with four unpaired electrons and 93% of the atoms' spin on one Fe, it has 6 O at 2.07 to 2.32 Å, where Zr had 6 O at 2.04 to 2.22 Å, and one O atom has moved 1.2 Å off its site. At a charge of +3, with three unpaired electrons and 91% of the atoms' spin on one Fe, it has 6 O at 1.77 to 2.18 Å, where Zr had 6 O at 2.04 to 2.22 Å. At a charge of +4, with two unpaired electrons and 73% of the atoms' spin on one Fe, it has 6 O at 1.76 to 2.19 Å, where Zr had 6 O at 2.04 to 2.22 Å.", "The defect's own relaxation in HSE06 gained 0.17 eV at +4, 0.06 eV at +3, 0.29 eV at +2, 0.04 eV at +1, 0.04 eV at 0, 0.02 eV at −1, 0.04 eV at −2, 0.14 eV at −3 and 0.11 eV at −4.", "At a charge of −2 the defect can capture a hole from the valence-band top, which frees 2.48 eV. The atoms then move, by 4.2 amu^½ Å in mass-weighted distance, and give 1.02 eV to phonons, so the emission peaks at 1.46 eV. Of that relaxation, 0.33 eV is the correction for the cell's size, mostly for the ions' polarisation beyond it. The motion and its forces are only those within the cell. By the forces that set off that motion, the phonons' mean energy is 65 meV, and so the Huang–Rhys factor is 16. That makes the band 0.61 eV wide at half its height in the cold, and 0.66 eV at 300 K. The two states' parabolas cross 0.52 eV up, which is the classical barrier to capture without light. Any error in HSE06's gap passes into these energies. Stiff modes rule the phonons' mean energy, so the Huang–Rhys factor is a lower bound. This isn't the light of a transition within Fe's own d or f shells, which wasn't calculated. In our one test, HSE06 put the emission of C in GaN 0.6 eV too low.", "Where Fe has a partly filled d or f shell, its levels are less sure, since its starting structures and spins come from semilocal functionals, and a hybrid too can misplace such a shell. That near the valence-band top, and at so high a charge, (+4/+3) and (+3/−1) may not lie in the gap at all, given the error of the correction for the cell's size. That near the conduction-band bottom, and at so high a charge, (−2/−4) may not lie in the gap at all, given the error of the correction for the cell's size.", "The remaining notes are on the crystal's structure and ground state.", "The ground state's band edges weren't searched for again with spin–orbit coupling, so its gap with that may be too wide."]}, "run_times": {"this_property": ["Our DFT code, r²SCAN single point (40 atoms, 16 k-points): 17 s on 4 vCPUs (AMD EPYC).", "Our DFT code, HSE06 single point with band energies (40 atoms, 18 k-points, bands at 5 k-points): 3.3 min on 32 vCPUs (AMD EPYC).", "Our DFT code, r²SCAN single point with band energies (40 atoms, 32 k-points, bands at 4 k-points): 9 s on 16 vCPUs (AMD EPYC).", "Our DFT code, r²SCAN DFPT Γ-point phonons, permittivity and Born charges with their ground state (40 atoms, 16 k-points, further k-points of its own for the field's response): 2.6 min on 16 vCPUs (AMD EPYC).", "Our DFT code, r²SCAN DFPT Γ-point phonons with their ground state (40 atoms, 72 k-points): 5.9 min on 16 vCPUs (AMD EPYC).", "pydefect, finite-size charge corrections, 127 runs: 2 to 4 s each on 4 vCPUs, summing to 5.1 min.", "Its runs, timed or not, include those on the perfect crystal, and the semilocal search for the defect's structures."]}}